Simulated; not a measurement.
{"formula": "Mn3SnO8", "space_group": "P6_3mc", "property": "relaxed structure and formation energy", "method": {"name": "r²SCAN+U (U = 1.7 eV on Mn)", "program": "dft", "known_error": "On oxides and halides with a U in our tests, it missed measured formation enthalpies by 0.03 eV per atom and volumes by 1% on average. Its competing phases and elements may have used any of our builds. Put on one zero, their energies agreed within 0.13 meV per atom in nine of ten, but about one magnetic run in fifty ended in another state."}, "notes": ["A learned potential took the relaxation's first steps, and DFT finished it. No distortion of lower symmetry was looked for, except any that an order of spins or orbitals brings, so the crystal may be unstable against one.", "The values with spin–orbit coupling rest on a further run, with no atom moved and the spins started along c. All the others leave it out.", "The hull is built from a list of measured and predicted phases of these elements, in the same method. Most of those were relaxed by a learned potential and then loosely by DFT, which in a few left the potential's cell as it was.", "The energies of the metals with a U, and of O₂, F₂ and Cl₂, each have a shift that is fitted to measured formation enthalpies.", "A label such as O1 counts that element's sites, in the structure's order.", "The formation energy is relative to Mn's fitted energy, grey Sn and O₂'s fitted energy.", "The relaxed crystal is itself among the listed phases, one from the Materials Project.", "In our tests on oxides, the gap in r²SCAN with a U missed measured ones by 0.5 eV on average, and was about as often too wide as too narrow.", "r²SCAN+U can choose the wrong magnetic order, or give one to a crystal that really has none."], "values": {"formation_energy_eV_per_atom": -1.807, "energy_above_hull_meV_per_atom": 65, "band_gap_eV": 2.1, "gap_is_direct": false, "least_direct_gap_eV": 2.18, "density_g_per_cm3": 5.19, "volume_Å3_per_atom": 10.97, "magnetic_order": "ferromagnetic", "kind_of_order_is_decided_in_this_method": true, "net_moment_μB_per_formula_unit": 9.0, "formation_energy_with_spin_orbit_eV_per_atom": -1.805, "band_gap_with_spin_orbit_eV": 2.1, "dimensions_of_bonding": 3, "is_polar": true, "nearest_neighbours_Å": {"Mn–O": 1.9, "Sn–O": 2.02}, "neighbours": {"Mn": "6 O (3 at 1.90 and 3 at 1.91 Å) [MnO₆ octahedron, angles 82 to 98°]", "Sn": "6 O (3 at 2.02 and 3 at 2.12 Å) [SnO₆ octahedron, angles 74 to 95°]", "O1": "3 Mn at 1.90 Å", "O2": "3 Mn at 1.91 Å", "O3": "2 Mn at 1.91 Å and 1 Sn at 2.02 Å", "O4": "2 Mn at 1.90 Å (97° apart) and 1 Sn at 2.12 Å"}, "shortest_distances_of_other_pairs_Å": {"Mn–Mn": 2.84, "Mn–Sn": 3.07}, "lowest_mixture_of_other_formulas": [{"formula": "MnO2", "space_group": "P4_2/mnm", "share_of_atoms": 0.5, "formation_energy_eV_per_atom": -1.836, "structure_is_from": "the Materials Project"}, {"formula": "MnSnO4", "space_group": "Pbcn", "share_of_atoms": 0.5, "formation_energy_eV_per_atom": -1.909, "structure_is_from": "our own calculations"}], "energy_above_that_mixture_meV_per_atom": 65}, "structure": {"cell": {"a": 5.716, "c": 9.307}, "sites": [["Mn", "6c", 0.1676, 0.8324, 0], ["Sn", "2b", "1/3", "2/3", 0.2787], ["O", "2a", 0, 0, 0.1002], ["O", "2b", "1/3", "2/3", 0.8954], ["O", "6c", 0.1589, 0.8411, 0.3914], ["O", "6c", 0.483, 0.517, 0.1156]], "relaxed_in": "r²SCAN+U (U = 1.7 eV on Mn)", "before_relaxation": {"source": "a calculated one from the Alexandria database", "space_group": "P6_3mc", "cell": {"a": 5.835, "c": 9.426}, "sites": [["Mn", "6c", 0.1677, 0.8323, 0], ["Sn", "2b", "1/3", "2/3", 0.2802], ["O", "2a", 0, 0, 0.0999], ["O", "2b", "1/3", "2/3", 0.8959], ["O", "6c", 0.1588, 0.8412, 0.391], ["O", "6c", 0.4827, 0.5173, 0.1166]]}}, "notes_on_the_results": {"notes": ["Through its 6 O, Mn shares edges with 4 Mn and 1 Sn, and corners with 2 Sn. Through its 6 O, Sn shares edges with 3 Mn, and corners with 6 Mn.", "Learned potentials relaxed some other structures of this formula and put them higher, and DFT didn't calculate them. The nearest are in space groups P4_332 and R-3m, and are estimated to lie about 75 and 80 meV per atom higher.", "Occupations of the d shells' natural orbitals, out of 1 for each spin, with U = 1.7 eV on Mn: Mn, majority 0.99 × 3, 0.51, 0.49 and minority 0.32 × 2, 0.14, 0.11, 0.10.", "The band gap is indirect, from K to a point near k = (0.43, 0, 0). Both edges of the gap belong to the majority spin. The least direct gap within one spin lies at a point near k = (0.43, 0, 0). Here k is in the reciprocal axes of the conventional cell."]}, "run_times": {"relaxation_and_ground_state": ["The learned potential PET-OMat, first guess at the structure, which DFT may not use (24 atoms): 20 s on 4 vCPUs (AMD EPYC).", "r²SCAN+U single point, 6 runs (24 atoms): from 16 s (48 k-points, light settings) to 26 s (48 k-points, spin-polarised, light settings) on 4 vCPUs (AMD EPYC), summing to 2.1 min.", "r²SCAN+U single point, 13 runs (spin-polarised): from 8 s (48 atoms, 32 k-points, light settings) to 26 s (48 atoms, 98 k-points) on 16 vCPUs (AMD EPYC), summing to 3.4 min.", "r²SCAN+U relaxation (24 atoms, 48 k-points, spin-polarised, 6 steps): 18 s on 16 vCPUs (AMD EPYC).", "r²SCAN+U single point with band energies, 4 runs (24 atoms, spin-polarised): from 14 s (48 k-points, bands at 16 k-points) to 39 s (196 k-points, bands at 50 k-points) on 16 vCPUs (AMD EPYC), summing to 99 s.", "r²SCAN+U+SOC single point with band energies (24 atoms, 48 k-points, bands at 16 k-points): 27 s on 16 vCPUs (AMD EPYC).", "Together these used 1.7 vCPU-hours."]}}